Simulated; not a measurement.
{"formula": "SrCaSn", "space_group": "P2_1/m", "property": "band gap", "method": {"name": "HSE06, without phonons or spin–orbit coupling, but for the values that name the coupling", "program": "dft", "known_error": "In our tests on 27 semiconductors to which it gave under 1 eV, HSE06 missed the measured gap by 0.2 eV on average."}, "notes": ["The change that spin–orbit coupling makes to the gap is from HSE06 made self-consistent with it.", "In our tests on 16 gaps under 4 eV, HSE06 with the coupling was 0.2 eV narrower than measured on average, and it can be 1 eV narrower in an ionic crystal.", "Coordinates of k are in the reciprocal axes of the conventional cell."], "structure": {"cell": {"a": 8.469, "b": 5.111, "c": 14.645, "beta": 89.95}, "sites": [["Sr", "2e", 0.0098, 0.25, 0.2042], ["Sr", "2e", 0.524, 0.25, 0.1215], ["Sr", "2e", 0.6435, 0.25, 0.4134], ["Ca", "2e", 0.0161, 0.25, 0.5912], ["Ca", "2e", 0.1521, 0.25, 0.9567], ["Ca", "2e", 0.6451, 0.25, 0.7125], ["Sn", "2e", 0.2288, 0.25, 0.4079], ["Sn", "2e", 0.2747, 0.25, 0.7476], ["Sn", "2e", 0.7668, 0.25, 0.9236]], "relaxed_in": "r²SCAN", "starting_structure": "a calculated one from the Alexandria database"}, "values": {"band_gap_eV": 0.7, "gap_type": "direct", "valence_top_at": "Γ", "conduction_bottom_at": "Γ", "least_direct_gap_eV": 0.7, "band_gap_with_spin_orbit_eV": 0.62, "least_direct_gap_with_spin_orbit_eV": 0.62}, "ground_state": {"method": "r²SCAN", "program": "dft", "energy_above_hull_meV_per_atom": 19, "band_gap_eV": 0.54, "band_gap_with_spin_orbit_eV": 0.51, "magnetic_order": "none"}, "notes_on_the_results": {"notes": ["The valence bands are as high at the zone-boundary point k = (0, 0, 0.5), to within 0.01 eV.", "The remaining notes are on the crystal's structure and ground state.", "The crystal lies 19 meV per atom above another structure of this formula, a measured one (COD 1528699) in space group Pnma."]}, "run_times": {"this_property": ["HSE06 single point with band energies (18 atoms, 30 k-points, bands at 6 k-points): 37 s on 32 vCPUs (AMD EPYC).", "HSE06 single point with band energies (18 atoms, 6 k-points, bands at 1 k-point): 13 s on 16 vCPUs (AMD EPYC).", "HSE06+SOC single point with band energies (18 atoms, 6 k-points, bands at 1 k-point): 55 s on 32 vCPUs (AMD EPYC).", "Together these used 53 vCPU-minutes."]}}